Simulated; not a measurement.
{"formula": "PbTiWO6", "space_group": "P-31c", "property": "relaxed structure and formation energy", "method": {"name": "r²SCAN", "program": "dft", "known_error": "On oxides and halides in our tests, it missed measured formation enthalpies by 0.07 eV per atom and volumes by 1% on average. Its competing phases and elements may have used any of our builds. Put on one zero, their energies agreed within 0.13 meV per atom in nine of ten, but about one magnetic run in fifty ended in another state."}, "notes": ["A learned potential took the relaxation's first steps, and DFT finished it. No distortion of lower symmetry was looked for, except any that an order of spins or orbitals brings, so the crystal may be unstable against one.", "The values with spin–orbit coupling rest on a further run, with no atom moved. All the others leave it out. In our tests on four compounds of Pb, formation energies lay 0.12 eV per atom below measured enthalpies on average without the coupling, and 0.03 below with it.", "The hull is built from a list of measured and predicted phases of these elements, in the same method. Most of those were relaxed by a learned potential and then loosely by DFT, which in a few left the potential's cell as it was.", "In our tests the cohesive energies of 22 transition metals missed by 0.4 eV per atom on average, and a compound carries its elements' errors in proportion.", "Without spin–orbit coupling, which lowers free atoms of Tl, Pb, Bi and Po, the cohesive energy is too high.", "The formation energy is relative to fcc Pb, ω-Ti (lower in r²SCAN than its usual form), bcc W and O₂ molecules.", "Our list of phases has no other structure of this formula, so none was compared.", "The gap in r²SCAN is typically 20 to 30% too narrow, by our tests.", "With spin–orbit coupling a gap in r²SCAN is usually too narrow, so it needn't be nearer the real one than the gap without."], "structure": {"cell": {"a": 5.179, "c": 10.664}, "sites": [["Pb", "2b", 0, 0, 0], ["Ti", "2c", "1/3", "2/3", 0.25], ["W", "2d", "2/3", "1/3", 0.25], ["O", "12i", 0.0055, 0.3887, 0.6486]], "relaxed_in": "r²SCAN", "before_relaxation": {"source": "a calculated one from the Alexandria database", "space_group": "P-31c", "cell": {"a": 5.251, "c": 10.834}, "sites": [["Pb", "2b", 0, 0, 0], ["Ti", "2c", "1/3", "2/3", 0.25], ["W", "2d", "2/3", "1/3", 0.25], ["O", "12i", 0.0036, 0.3846, 0.6492]]}}, "values": {"formation_energy_eV_per_atom": -2.467, "energy_above_hull_meV_per_atom": 32, "cohesive_energy_eV_per_atom": 6.08, "band_gap_eV": 2.04, "gap_is_direct": false, "least_direct_gap_eV": 2.36, "density_g_per_cm3": 7.17, "volume_Å3_per_atom": 13.76, "magnetic_order": "none", "formation_energy_with_spin_orbit_eV_per_atom": -2.42, "band_gap_with_spin_orbit_eV": 1.9, "least_direct_gap_with_spin_orbit_eV": 2.18, "dimensions_of_bonding": 3, "is_polar": false, "nearest_neighbours_Å": {"W–O": 1.92, "Ti–O": 1.96, "Pb–O": 2.55}, "neighbours": {"Pb": "6 O at 2.55 Å [PbO₆ octahedron, angles 85 to 95°]", "Ti": "6 O at 1.96 Å [TiO₆ octahedron, angles 78 to 99°]", "W": "6 O at 1.92 Å [WO₆ octahedron, angles 80 to 99°]", "O": "1 W at 1.92 Å, 1 Ti at 1.96 Å (W–O–Ti 101°) and 1 Pb at 2.55 Å"}, "shortest_distances_of_other_pairs_Å": {"Ti–W": 2.99}, "lowest_mixture_of_other_formulas": [{"formula": "PbWO4", "space_group": "I4_1/a", "share_of_atoms": 0.667, "formation_energy_eV_per_atom": -2.085, "structure_is_from": "the Materials Project"}, {"formula": "TiO2", "space_group": "I4_1/amd", "share_of_atoms": 0.333, "formation_energy_eV_per_atom": -3.326, "structure_is_from": "the Materials Project"}], "energy_above_that_mixture_meV_per_atom": 32}, "notes_on_the_results": {"notes": ["Through its 6 O, Pb shares corners with 6 Ti and 6 W. Through its 6 O, Ti shares edges with 3 W, and corners with 6 Pb. Through its 6 O, W shares edges with 3 Ti, and corners with 6 Pb.", "The TiO₂ in the mixture lies 14 meV per atom below its usual form, which is in space group P4_2/mnm (COD 9001681).", "No moments survive from a start with parallel spins.", "The band gap is indirect, from Γ to M. The least direct gap lies at Γ."]}, "run_times": {"relaxation_and_ground_state": ["The learned potential PET-MAD, first guess at the structure, which DFT may not use (18 atoms): 16 s on 4 vCPUs (AMD EPYC).", "r²SCAN single point, 3 runs (18 atoms): from 10 s (32 k-points) to 19 s (48 k-points, spin-polarised) on 4 vCPUs (Intel Xeon), summing to 45 s.", "r²SCAN relaxation (18 atoms, 48 k-points, 6 steps): 18 s on 4 vCPUs (Intel Xeon).", "r²SCAN single point with band energies, 2 runs (18 atoms, 48 k-points): 9 s (bands at 9 k-points) and 14 s (bands at 36 k-points) on 4 vCPUs (Intel Xeon).", "r²SCAN+SOC single point with band energies, 2 runs (18 atoms, 32 k-points): 10 s (with a search for the band edges over many further k-points) and 16 s (bands at 9 k-points) on 16 vCPUs (Intel Xeon).", "Together these used 14 vCPU-minutes."]}}